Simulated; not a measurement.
{"formula": "Mg3Nb2O8", "space_group": "C2/m", "property": "Seebeck coefficient against doping and temperature", "of": {"carriers": "holes"}, "method": {"name": "Boltzmann equation at a constant relaxation time, on r²SCAN's bands with spin–orbit coupling", "program": "The DFT code and BoltzTraP2 26.3.1", "known_error": "In our only tests with gaps over 1 eV in r²SCAN, on three oxides and TiCoSb, whose gaps reach 2.2 eV, it fell short of all 14 measured coefficients, typically by a third."}, "notes": ["BoltzTraP2 interpolated the bands from 297 k-points that symmetry leaves distinct, and misses further points near the edges by about 1 meV.", "Each mass is that of one parabolic band with as many holes and the same conductivity or Seebeck coefficient.", "The values without an axis are for grains of all orientations side by side. In so low a symmetry the axes are the conductivity's principal ones, which are found anew at each doping and temperature.", "While one sign of carrier conducts, the coefficient depends on how the relaxation time changes with energy, and not on its length. The second set of values has scattering in proportion to the density of states, which in doped crystals missed measurements by more, nearly always falling short, and sometimes had the wrong sign.", "Doping only moves the Fermi level in the static crystal's bands, which is crude at 10²¹ per cm³. Phonon drag and polarons are left out, and whether the crystal can be so doped or so heated isn't calculated.", "The remaining notes are on the crystal's structure and ground state.", "In a wide-gap oxide of Ti, V, Nb, Ta, Mo or W, the gap in r²SCAN is typically 0 to 15% below the measured edge of absorption, by our tests."], "caution": "Some of these results are doubtful; see the notes after them.", "structure": {"cell": {"a": 10.475, "b": 6.077, "c": 5.173, "beta": 111.57}, "sites": [["Mg", "2a", 0, 0, 0], ["Mg", "4h", 0, 0.2569, 0.5], ["Nb", "4i", 0.3113, 0, 0.8488], ["O", "4i", 0.1157, 0, 0.7447], ["O", "4i", 0.3834, 0, 0.2315], ["O", "8j", 0.1182, 0.2521, 0.2545]], "relaxed_in": "r²SCAN", "starting_structure": "a calculated one from the Alexandria database"}, "values": {"net_doping_per_cm3": [1e+18, 1e+19, 1e+20, 1e+21], "seebeck_coefficient_microvolt_per_K": {"300 K": [754, 556, 358, 165], "600 K": [804, 605, 407, 206], "900 K": [822, 624, 425, 224]}, "seebeck_coefficient_with_scattering_by_density_of_states_microvolt_per_K": {"300 K": [713, 516, 321, 150], "600 K": [802, 604, 406, 213], "900 K": [837, 638, 440, 243]}, "seebeck_coefficient_by_axis_microvolt_per_K": {"best conducting": {"300 K": [754, 556, 358, 166], "600 K": [802, 604, 405, 204], "900 K": [819, 620, 422, 220]}, "second": {"300 K": [757, 558, 361, 170], "600 K": [814, 616, 418, 219], "900 K": [835, 637, 438, 237]}, "third": {"300 K": [749, 550, 352, 154], "600 K": [789, 591, 392, 190], "900 K": [811, 613, 414, 213]}}, "conductivity_over_relaxation_time_1e18_per_ohm_m_s": {"300 K": [0.0086, 0.086, 0.86, 8.4], "600 K": [0.0076, 0.076, 0.76, 7.3], "900 K": [0.0066, 0.066, 0.66, 6.3]}, "conductivity_over_relaxation_time_by_axis_1e18_per_ohm_m_s": {"best conducting": {"300 K": [0.016, 0.16, 1.6, 16], "600 K": [0.014, 0.14, 1.4, 14], "900 K": [0.012, 0.12, 1.2, 12]}, "second": {"300 K": [0.006, 0.06, 0.6, 5.9], "600 K": [0.0056, 0.056, 0.56, 5.5], "900 K": [0.0052, 0.052, 0.51, 5.0]}, "third": {"300 K": [0.0035, 0.035, 0.35, 3.4], "600 K": [0.0029, 0.029, 0.28, 2.7], "900 K": [0.0023, 0.023, 0.23, 2.2]}}, "fermi_level_below_the_valence_band_top_eV": {"300 K": [-0.16, -0.1, -0.04, 0.03], "600 K": [-0.38, -0.26, -0.14, -0.01], "900 K": [-0.6, -0.42, -0.25, -0.05]}, "conductivity_mass_in_electron_masses": {"300 K": [3.3, 3.3, 3.3, 3.4], "600 K": [3.7, 3.7, 3.7, 3.9], "900 K": [4.3, 4.3, 4.3, 4.4]}, "seebeck_mass_in_electron_masses": {"300 K": [7.5, 7.5, 7.5, 7.0], "600 K": [5.5, 5.5, 5.5, 5.1], "900 K": [4.3, 4.3, 4.2, 3.9]}, "highest_power_factor_over_relaxation_time_1e10_W_per_m_K2_s": {"300 K": 23, "600 K": 31, "900 K": 32}, "doping_at_that_power_factor_per_cm3": {"300 K": 1e+21, "600 K": 1e+21, "900 K": 1e+21}, "seebeck_coefficient_at_that_power_factor_microvolt_per_K": {"300 K": 168, "600 K": 206, "900 K": 224}, "gap_of_these_bands_eV": 4.82}, "ground_state": {"method": "r²SCAN", "program": "dft", "energy_above_hull_meV_per_atom": 47, "magnetic_order": "none"}, "notes_on_the_results": {"notes": ["The bands have a gap of 4.82 eV, against a gap of 4.82 eV without spin–orbit coupling.", "Within 0.3 eV of their top, the valence bands have maxima at a point near k = (0.01, 0.24, 0) (2 valleys). Here k is in the reciprocal axes of the conventional cell. Valleys with a barrier of under 15 meV between them count as one.", "The highest power factor is sought among the dopings of 10¹⁷ to 10²¹ per cm³ that give the coefficient the carriers' own sign, and leave the Fermi level within 0.5 eV of the gap. At 600 and 900 K it is still rising at one of those limits."]}, "run_times": {"this_property": ["r²SCAN+SOC single point with band energies, 2 runs (13 atoms, 64 k-points): 17 s (bands at 76 k-points) and 58 s (bands at 261 k-points) on 16 vCPUs (Intel Xeon).", "BoltzTraP2, band interpolation and Boltzmann transport (13 atoms, 13 bands, 297 irreducible k-points): 7 s on 4 vCPUs (AMD EPYC).", "BoltzTraP2, band interpolation and search for valleys (13 atoms, 13 bands, 297 irreducible k-points): 3 s on 4 vCPUs (AMD EPYC).", "Together these used 21 vCPU-minutes."]}}